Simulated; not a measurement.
{"formula": "KEuGeS4", "space_group": "P2_1", "property": "relaxed structure and ground state", "method": {"name": "PBE", "program": "VASP 6.6.1", "in_general": "The crystal is relaxed with density functional theory in VASP, a plane-wave PAW code, using PBE, a GGA functional, with spin. DFT starts from a learned potential's guess (PET-MAD or PET-OMat) where that lies near the starting structure, and from the starting structure too where the guess goes far. A few collinear magnetic orders are tried wherever a moment survives, and the relaxation keeps the starting symmetry unless such an order lowers it. All this is at 0 K, for perfectly ordered crystals, without zero-point energy, spin–orbit coupling, a Hubbard U or long-range dispersion forces. VASP gives the energies, forces and stresses, and our own optimiser moves the atoms and the cell, with the stress corrected for the finite cutoff.", "caveats": ["The ground state's runs didn't search the filling of the open d or f shell, so a state of lower energy, perhaps with a gap, may have been missed."]}, "caution": "Some of these results are doubtful; see the notes after them.", "values": {"volume_Å3_per_atom": 27.29, "density_g_per_cm3": 3.41, "formation_energy_eV_per_atom": -1.123, "band_gap_eV": 0.0, "magnetic_order": "ferromagnetic", "net_spin_moment_μB_per_formula_unit": 6.0, "largest_atomic_spin_moment_μB": 6.37}, "structure": {"cell": {"a": 6.728, "b": 6.756, "c": 8.796, "beta": 107.14}, "sites": [["K", "2a", 0.232, 0, 0.4344], ["Eu", "2a", 0.2695, 0.9716, 0.9443], ["Ge", "2a", 0.2743, 0.5181, 0.178], ["S", "2a", 0.0701, 0.5813, 0.9321], ["S", "2a", 0.0755, 0.5229, 0.3377], ["S", "2a", 0.479, 0.2521, 0.7746], ["S", "2a", 0.4706, 0.2453, 0.2044]], "relaxed_in": "PBE", "starting_structure": "a measured one from the Crystallography Open Database", "before_relaxation": {"space_group": "P2_1", "cell": {"a": 6.51, "b": 6.649, "c": 8.603, "beta": 107.8}, "sites": [["K", "2a", 0.2329, 0, 0.4361], ["Eu", "2a", 0.2698, 0.9822, 0.9475], ["Ge", "2a", 0.2792, 0.5165, 0.1792], ["S", "2a", 0.0729, 0.5746, 0.927], ["S", "2a", 0.0792, 0.5187, 0.3411], ["S", "2a", 0.4741, 0.2554, 0.7753], ["S", "2a", 0.4843, 0.2459, 0.2084]]}}, "measured": ["Measured at 167 K: a = 6.510 Å, b = 6.649 Å, c = 8.603 Å and β = 107.80° (Evenson and Dorhout, Inorganic Chemistry, 2001; COD 4319635). The relaxed volume is 7.8% larger. In the measured cell, the relaxed fractional coordinates put every atom within 0.09 Å of its measured place."], "notes_on_the_results": {"notes": ["Relaxed KEuGeS₄: space group P2_1, 14 atoms in the primitive cell, 27.29 Å³ per atom, 3.41 g/cm³", "Neighbours: K has 8 S at 3.28 to 3.71 Å. Eu has 7 S at 2.88 to 3.01 Å. Ge has 4 S (1 at 2.21 and 3 at 2.24 Å) [GeS₄ tetrahedron, angles 100 to 116°]. S1 has 1 Ge at 2.24 Å, 2 Eu at 2.90 and 2.95 Å and 1 K at 3.31 Å. S2 has 1 Ge at 2.21 Å, 1 Eu at 2.88 Å and 3 K (1 at 3.28, 1 at 3.42 and 1 at 3.71 Å). S3 and S4 have 1 Ge at 2.24 Å, 2 Eu at 2.91 to 3.01 Å and 2 K at 3.37 to 3.65 Å. The shortest Eu–Ge distance is 3.51 Å and K–Ge 4.00 Å.", "Formation energy: −1.123 eV per atom, from bcc K (space group Im-3m), bcc Eu (space group Im-3m, antiferromagnetic in PBE), Ge (space group Fd-3m) and orthorhombic S₈ (space group Fddd).", "A moment of about 6 μB marks Eu as trivalent, or nearly so. The real trivalent ion has no moment in its ground state, since its orbital moment, which is left out here, cancels its spin. PBE also puts its one empty majority-spin 4f level at or just above the Fermi level, which closes any real gap or makes it far too narrow.", "Magnetism: undecided, since the lowest states are too close to rank with confidence. One has opposed spins and no net moment, and the results here are for another, which is ferromagnetic, with a net moment of 6.00 μB per formula unit (μ₀M = 0.366 T). The moments within atomic spheres, whose radii are about 0.4 of each atom's shortest bond and so grow with it, are Eu 6.37, S1 −0.08, S2 −0.05, S3 −0.08, S4 −0.09 μB.", "This is the lowest state found from 11 collinear starts. On the structure relaxed from parallel spins, rougher runs with fewer k-points give the states these energies in meV per Eu, by the share of Eu–Eu pairs that are opposed: parallel, 0; none at 4.49 Å, none at 5.26 Å and all at 8.30 Å, +1.9; 1/4 at 4.49 Å, 1/4 at 5.26 Å and 1/4 at 8.30 Å, +12.3; half at 4.49 Å, half at 5.26 Å and half at 8.30 Å, +14.5; all at 4.49 Å, none at 5.26 Å and all at 8.30 Å, +16.4. With the full k-points, and relaxed only where that promised a gain, the best other state lies 1.7 meV per Eu higher. The list leaves out further states, from +14.5 up.", "Band gap (PBE): none, as the valence and conduction bands overlap, by at least 0.11 eV. The density of states at the Fermi level, averaged over about 0.1 eV, is 0.77 per eV per atom. Its spin polarisation is 99%, in favour of the majority spin. It is a half-metal: the minority spin has a gap of 2.64 eV, with the Fermi level 0.10 eV above the gap's lower edge. But PBE puts europium's filled 4f states too high, which often closes a gap, and makes what is said of the two spins unreliable. The electrons here nearly fill whole bands, so the real crystal may well be a semiconductor."], "on_the_method": {"caveats": ["A moment of about 6 μB marks Eu as trivalent, or nearly so. The real trivalent ion has no moment in its ground state, since its orbital moment, which is left out here, cancels its spin. PBE also puts its one empty majority-spin 4f level at or just above the Fermi level, which closes any real gap or makes it far too narrow.", "The density of states at the Fermi level, averaged over about 0.1 eV, is 0.77 per eV per atom. Its spin polarisation is 99%, in favour of the majority spin. It is a half-metal: the minority spin has a gap of 2.64 eV, with the Fermi level 0.10 eV above the gap's lower edge. But PBE puts europium's filled 4f states too high, which often closes a gap, and makes what is said of the two spins unreliable."]}}, "run_times": {"this_calculation": ["VASP, PBE single point, 10 runs (14 atoms, spin-polarised): from 1.7 min (18 k-points, light settings) to 7.9 min (120 k-points) on 16 vCPUs, summing to 41 min.", "VASP, PBE single point, 10 runs (spin-polarised): from 4.6 min (28 atoms, 36 k-points, light settings) to 80 min (56 atoms, 24 k-points, light settings) on 32 vCPUs, summing to 2.8 h.", "The learned potential PET-OMat, finite-difference Hessian to precondition DFT's relaxation (14 atoms): 11 s on 4 vCPUs (AMD EPYC).", "VASP, PBE relaxation (14 atoms, 60 k-points, spin-polarised, 4 steps): 21 min on 16 vCPUs (Intel Xeon).", "VASP, PBE single point with band energies (14 atoms, 120 k-points, bands at 143 k-points, spin-polarised): 17 min on 16 vCPUs (Intel Xeon).", "Together these used 110 vCPU-hours."]}}